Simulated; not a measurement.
{"formula": "W3Se4S2", "space_group": "P-6m2", "property": "point defect", "of": {"defect": "Se on S's site"}, "method": {"name": "HSE06 supercell at one k-point, with the atoms held where r²SCAN+rVV10 left them after a search in PBEsol, and corrected for its size", "program": "VASP 6.6.1, with our DFT code for the band gap and the permittivities, and pydefect 0.10.1 for the correction"}, "notes": ["Charges from +2 to −2 were calculated, in a supercell of 81 atoms whose images lie 9.8 Å apart. There, at one mean-value k-point, away from Γ, VASP relaxed twelve defect structures with PBEsol, and then, with r²SCAN+rVV10, the best at each charge that the defect held. A relaxation stops, often at its first step in the second functional, once it is predicted to gain under 4 meV more in the first or 8 meV in the second, and that gain is counted. One that runs out of steps may have up to 50 meV left. The size correction (after Kumagai and Oba) uses a static permittivity of 5.3 to 13.9 by axis.", "An electron that might trap itself beside it wasn't sought. Only the nearest neighbours are listed, so longer bonds may be left out.", "The remaining notes are on the crystal's structure and ground state.", "With spin–orbit coupling a gap in r²SCAN+rVV10 is usually too narrow, so it needn't be nearer the real one than the gap without."], "caution": "Some of these results are doubtful; see the notes after them.", "structure": {"cell": {"a": 3.253, "c": 20.001}, "sites": [["W", "1a", 0, 0, 0], ["W", "2h", "1/3", "2/3", 0.3197], ["Se", "2g", 0, 0, 0.2356], ["Se", "2g", 0, 0, 0.4038], ["S", "2h", "1/3", "2/3", 0.0768]], "relaxed_in": "r²SCAN+rVV10", "starting_structure": "a calculated one from the Alexandria database"}, "values": {"host_band_gap_eV": 1.07, "stable_charges": [0], "transition_levels": []}, "ground_state": {"method": "r²SCAN+rVV10", "program": "our DFT code", "energy_above_hull_meV_per_atom": 21, "magnetic_order": "none"}, "notes_on_the_results": {"notes": ["The perfect crystal gains by a distortion that a defect or a carrier set off in another calculation, so it is probably unstable at 0 K, and these numbers are for the undistorted form.", "VASP then ran HSE06 on one of the defect's structures and on the perfect cell, with the atoms held. Those are the states that were stable in r²SCAN or might become so, and the hybrid hasn't tested any other charge. The valence-band top is the perfect cell's highest level, moved by r²SCAN's step from its k-point to the true top, and the gap of 1.1 eV is HSE06's by our DFT code. These values leave out spin–orbit coupling, which narrows the ground state's gap by 0.14 eV.", "The defect is neutral at every Fermi level, with no level found in the gap. No positive state was found to be stable in the gap. No negative state was found to be stable in the gap.", "Counting from the valence-band top, the study from r²SCAN+rVV10's energies, in the same gap, has no level in the gap.", "At a charge of 0, it has 3 W at 2.54 Å, where S had 3 W at 2.43 Å.", "The remaining notes are on the crystal's structure and ground state.", "At its size, the gap in r²SCAN+rVV10 is typically 20 to 40% too narrow, by our tests, and can be under half the real one."], "on_the_method": {"known_error": "This sort of defect wasn't checked systematically, but donors' levels deeper than 0.1 eV were 0.3 eV from measured ones on average, and anion vacancies' 0.5 eV."}}, "run_times": {"this_property": ["Our DFT code, r²SCAN single point, 2 runs (9 atoms): 12 s (98 k-points) and 19 s (288 k-points) on 4 vCPUs (AMD EPYC).", "Our DFT code, r²SCAN single point with band energies, 3 runs (9 atoms, 200 k-points): from 18 s (bands at 6 k-points) to 24 s (bands at 79 k-points) on 4 vCPUs (AMD EPYC), summing to 65 s.", "Our DFT code, HSE06 single point with band energies (9 atoms, 128 k-points, bands at 3 k-points): 1.8 min on 16 vCPUs (Intel Xeon).", "Our DFT code, HSE06 single point (9 atoms, 128 k-points): 55 s on 16 vCPUs (Intel Xeon).", "Our DFT code, r²SCAN single point with band energies (9 atoms, 162 k-points, bands at 4 k-points): 13 s on 4 vCPUs (Intel Xeon).", "Our DFT code, r²SCAN DFPT Γ-point phonons, permittivity and Born charges with their ground state (9 atoms, 200 k-points, further k-points of its own for the field's response): 65 s on 16 vCPUs (Intel Xeon).", "pydefect, finite-size charge corrections, 12 runs: 2 to 4 s each on 4 vCPUs, summing to 30 s.", "Its runs, timed or not, include those on the perfect crystal, and the semilocal search for the defect's structures."]}}